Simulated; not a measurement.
{"formula": "CoTiO3", "space_group": "R-3", "property": "pair of antisites", "of": {"defect": "Co and Ti on each other's sites", "charge": 0}, "method": {"name": "r²SCAN+U (U = 2.3 eV on Co and 1.4 eV on Ti) supercell, relaxed in a fixed cell", "program": "dft", "known_error": "It wasn't checked against measurement; in our tests larger cells changed it by up to 0.52 eV, and may change it by more where the two atoms aren't neighbours or leave their sites."}, "notes": ["Two nearby atoms of unlike elements, from among Co and Ti, were exchanged in an antiferromagnetic supercell of 80 atoms that repeats every 10.2 Å, and all atoms were relaxed in the fixed cell.", "Only the neutral defect was calculated, though in a crystal with a gap a charged one may cost less.", "The remaining notes are on the crystal's structure and ground state.", "In our tests on oxides, the gap in r²SCAN with a U missed measured ones by 0.5 eV on average, and was about as often too wide as too narrow.", "r²SCAN+U can choose the wrong magnetic order, or give one to a crystal that really has none."], "caution": "Some of these results are doubtful; see the notes after them.", "values": {"energy_to_exchange_two_nearby_atoms_eV": 1.1}, "structure": {"cell": {"a": 5.08, "c": 13.896}, "sites": [["Co", "6c", 0, 0, 0.1432], ["Ti", "6c", 0, 0, 0.3546], ["O", "18f", 0.0183, 0.3719, 0.9208]], "relaxed_in": "r²SCAN+U (U = 2.3 eV on Co and 1.4 eV on Ti)", "starting_structure": "a measured one from the Crystallography Open Database"}, "ground_state": {"method": "r²SCAN+U", "program": "dft", "energy_above_hull_meV_per_atom": 0, "magnetic_order": "antiferromagnetic"}, "notes_on_the_results": {"notes": ["Those differ slightly, which adds to the error of any difference between the runs, and can by itself fail a check.", "The pair is Co–Ti (2.94 Å), whose exchange takes 1.10 eV.", "The mean distance to the atoms that were nearest to each site goes from 2.12 to 1.98 Å with Ti on Co's site (6 O) and from 1.98 to 2.13 Å with Co on Ti's site (6 O, which end at 1.96 to 2.31 Å).", "The exchanged atoms' moments: Co +2.5 μB, against +2.6 on its own site. Each is counted in a sphere whose size follows the atom's shortest bond, so part of a change can come from that. The crystal's gap in r²SCAN+U is 2.88 eV, and the swap leaves 2.0 electrons in it, about 0.4 eV above the valence band, and 6.0 empty states in it, about 2.5 eV above the valence band. Further filled levels lie up to about 0.3 eV above the valence band.", "With a U, electrons can settle in several states. Those beside the swap weren't fully searched, and no start moved an electron between atoms, so a lower state may have been missed.", "A learned potential (PET-OMat) gave DFT its first guess. It also pushed the atoms around this pair to look for other minima, and the lowest that it reached in that way led DFT to the same energy as another starting structure."]}, "run_times": {"this_property": ["The learned potential PET-OMat, relaxations of a supercell with an antisite pair (80 atoms, 1 defect position): 35 s on 16 vCPUs (AMD EPYC).", "r²SCAN+U relaxation in a fixed cell, 2 runs (80 atoms, 2×2×2 k-mesh, spin-polarised): 7.3 min (7 steps) and 10 min (8 steps) on 16 vCPUs (AMD EPYC).", "r²SCAN+U single point, 8 runs (spin-polarised): from 8 s (20 atoms, 100 k-points) to 54 s (80 atoms, 25 k-points) on 16 vCPUs (AMD EPYC), summing to 4.5 min.", "r²SCAN+U single point (20 atoms, 32 k-points, spin-polarised): 12 s on 4 vCPUs (AMD EPYC).", "r²SCAN+U relaxation in a fixed cell (80 atoms, 2×2×2 k-mesh, spin-polarised, 5 steps): 53 s on 16 vCPUs (AMD EPYC).", "Together these used 6.2 vCPU-hours.", "Its runs, timed or not, include those on the perfect crystal."]}}